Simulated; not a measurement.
{"material": "amorphous SiO₂/largely crystalline HfO₂ with an oxide layer of 50% Ba and 50% W", "family": "dipole layers between amorphous silica and largely crystalline hafnia", "design": {"dopant": "Ba", "codopant": "W", "share": 50}, "added_cations_1e14_per_cm2": {"Ba": 3.63, "W": 3.63}, "method": "Learned potentials made this structure. NEP89 quenched the two films, and PET-MAD relaxed them, and then, with every mass set to 25 u, melted the middle of the stack at 5000 K, held it at 3200 K for 4.5 ps, cooled it to 1400 K in 9 ps and then to 100 K, and relaxed it. r²SCAN at 500 eV (PAW, Γ point, dipole correction) then relaxed it for up to 12 steps, towards 0.12 eV/Å. Atoms tagged 0 stayed where the potentials put them, and those tagged 2 moved as one body. The undoped stacks' and crystalline oxides' values were calculated beforehand in the DFT code, with the same PAW files. A threshold shift is the vacuum step of a blank, which is the same stack with a layer of HfO₂, less this stack's.", "check_against_measurements": "This method missed its check: for six elements, differences between mean shifts were 0.32 V off, where 0.25 was allowed and predicting no change gives 0.44. That supports a large change's direction, and not its size. The other quantities are unchecked. No measured shift was compared for Ba. No measured shift was compared for W.", "limits": "There is no silicon channel, gate metal or fixed charge, and the layer was put at the interface by hand. The potentials have no explicit long-range electrostatics. PET-MAD's energies favour large dipoles more than r²SCAN's do, so it probably exaggerates differences between layers. The slab's free faces can set its gap. The melt's height is fixed by an assumed volume for each oxide, which the added thickness mostly repeats.", "note": "This is one small glass. Its step scatters from glass to glass by 0.6 to 1.2 V, depending on the layer, so only the mean of many is a prediction. A state's shares are as the DFT code divides it among the atoms, and another division would give other shares.", "zero_of_the_shifts": "The blank only adds HfO₂ to HfO₂, which should shift nothing, yet its vacuum step lies 0.26 ± 0.05 V from that of the stack with no layer, for an unknown cause. So the zero of these shifts is unsure by about that much, and those from the blank were mostly more negative than the measured ones.", "threshold_shift_of_all_cells_V": {"mean": -0.804, "standard_error": 0.086, "cells": 128, "mean_from_the_stack_with_no_layer": -0.54}, "r2SCAN": {"vacuum_step_hafnia_less_silica_eV": 0.266, "slab_gap_eV": 2.561, "highest_filled_state_shares": {"O": 0.95, "Si": 0.0, "Hf": 0.05, "Ba": 0.0, "W": 0.0}, "lowest_empty_state_shares": {"O": 0.4, "Si": 0.02, "Hf": 0.0, "Ba": 0.01, "W": 0.57}, "threshold_shift_V": -1.654, "largest_force_left_eV_per_angstrom": 0.118, "dopants": {"Ba": {"effective_coordination_number": 5.31, "oxygen_bond_angstrom": 2.699, "share_of_its_oxygens_on_Si": 0.38, "share_of_its_oxygens_on_Hf": 0.33}, "W": {"effective_coordination_number": 4.51, "oxygen_bond_angstrom": 1.835, "share_of_its_oxygens_on_Si": 0.26, "share_of_its_oxygens_on_Hf": 0.26}}, "Si_O_Si_bridges": 44, "oxygens_on_one_Si": 8, "O_O_bonds": 0}, "structure_from_the_learned_potentials": {"cell_angstrom": [10.5, 10.5, 30.0], "elements": "O O O Si O O Si Si O O O O O O Si O O Si Si O O O Si O O Si Si Si Si O O O Si Si O O O O O O O O O Si O Si O O O O O O Si Si Si O Si O Si O Si O O Si O Si Si O O O O O O O Hf O O O Hf O O O Hf O O O O Hf Hf Hf O Hf Hf Hf O Hf Hf O Hf O Hf Hf O O O Hf Hf O O O O O Hf O O O Hf O O O Hf Hf O Hf O Hf Hf O O O O O O O O O Hf O O O O O O O O O O Ba O O O O W O O Ba W O O O W Ba O O W O Ba O", "tags": "001010111011001110000110000011110101011110001100110011000111111100001100212122211211121222112121112111212212211112122212222121111112221122221212111111111111111111111111", "positions_angstrom": [[1.993, 1.491, 8.771], [4.124, 2.274, 7.374], [2.041, 9.31, 12.202], [9.264, 4.665, 5.849], [8.845, 9.091, 10.057], [5.684, 2.677, 5.342], [4.821, 10.206, 9.377], [3.847, 3.964, 11.193], [8.077, 1.07, 10.055], [8.797, 4.752, 7.404], [9.246, 2.287, 12.206], [0.217, 5.803, 9.578], [2.145, 7.383, 7.834], [10.11, 0.345, 8.526], [5.968, 8.078, 11.047], [10.014, 8.285, 12.235], [3.433, 3.566, 9.654], [0.971, 0.713, 7.763], [4.201, 2.12, 5.768], [4.209, 0.537, 5.406], [8.827, 8.846, 5.859], [4.133, 2.574, 12.01], [8.668, 10.4, 9.11], [0.707, 1.694, 6.48], [6.186, 9.282, 5.838], [2.077, 8.446, 6.601], [9.853, 7.606, 6.169], [4.667, 9.713, 6.227], [5.104, 1.374, 11.599], [4.572, 8.097, 11.908], [8.076, 5.563, 10.873], [6.029, 9.388, 10.092], [0.854, 7.152, 8.798], [6.516, 5.376, 10.358], [7.365, 2.613, 7.473], [5.302, 4.726, 11.242], [4.688, 10.034, 7.815], [3.466, 9.646, 10.085], [0.764, 3.532, 14.071], [1.078, 8.154, 10.063], [4.345, 0.138, 12.357], [10.065, 7.369, 7.795], [2.804, 2.816, 5.195], [7.881, 3.848, 8.391], [5.054, 1.206, 9.971], [8.155, 1.31, 11.681], [1.689, 9.894, 7.206], [1.978, 3.761, 7.472], [10.398, 4.762, 11.869], [7.293, 8.063, 11.976], [3.549, 8.567, 5.926], [7.71, 10.076, 7.862], [3.587, 9.369, 11.687], [9.589, 4.952, 10.463], [2.926, 2.761, 8.341], [8.186, 3.61, 5.176], [1.425, 3.113, 6.087], [8.454, 10.345, 12.365], [9.439, 10.323, 17.412], [9.03, 3.661, 9.586], [8.639, 8.915, 11.662], [5.972, 6.85, 10.027], [6.594, 1.653, 12.158], [1.022, 8.099, 11.683], [9.304, 6.249, 5.433], [7.235, 2.443, 5.851], [7.643, 9.903, 6.252], [7.726, 0.898, 5.56], [6.561, 4.525, 8.986], [1.654, 6.8, 12.334], [0.268, 4.088, 5.516], [0.856, 7.983, 5.618], [8.284, 4.858, 24.771], [9.384, 8.406, 20.969], [1.74, 3.105, 24.395], [9.012, 3.003, 15.56], [8.282, 1.358, 24.767], [0.268, 10.106, 23.01], [9.655, 8.355, 23.296], [5.523, 0.971, 17.323], [4.875, 8.671, 17.376], [0.266, 3.107, 23.008], [5.288, 8.27, 19.453], [9.375, 1.349, 21.156], [9.375, 4.893, 21.171], [2.991, 10.113, 22.812], [4.109, 8.369, 21.162], [1.741, 10.106, 24.397], [1.741, 6.604, 24.391], [6.991, 6.605, 24.399], [6.524, 6.578, 19.055], [2.797, 3.077, 20.717], [4.407, 8.358, 23.294], [2.719, 10.136, 20.727], [3.035, 8.358, 24.763], [7.91, 10.043, 20.647], [7.918, 6.576, 20.618], [6.817, 8.32, 20.942], [6.988, 3.105, 24.396], [1.279, 10.154, 19.156], [7.918, 3.118, 20.635], [0.176, 4.822, 19.62], [0.592, 1.357, 24.823], [6.683, 9.784, 18.905], [3.035, 4.855, 24.762], [9.654, 1.356, 23.296], [0.168, 1.475, 19.571], [5.844, 8.359, 24.824], [5.517, 3.105, 23.006], [0.057, 6.095, 14.335], [9.356, 3.181, 19.23], [1.259, 6.573, 19.121], [5.379, 1.423, 19.292], [2.993, 6.607, 22.808], [4.064, 3.01, 19.147], [5.519, 6.607, 23.009], [4.402, 1.355, 23.296], [0.594, 4.858, 24.821], [7.312, 8.162, 16.357], [8.242, 10.106, 22.812], [6.99, 10.106, 24.396], [9.653, 4.856, 23.296], [8.285, 8.356, 24.769], [5.298, 4.854, 19.347], [0.594, 8.353, 24.822], [2.7, 6.615, 20.71], [0.194, 8.306, 19.378], [10.432, 1.18, 17.281], [4.151, 4.803, 21.094], [1.606, 1.367, 21.011], [6.83, 4.864, 20.875], [8.241, 6.606, 22.813], [0.269, 6.605, 23.002], [5.843, 4.856, 24.82], [6.862, 1.285, 20.73], [1.608, 4.869, 21.029], [4.406, 4.856, 23.292], [5.841, 1.355, 24.822], [2.988, 3.101, 22.809], [3.034, 1.357, 24.772], [4.145, 1.391, 21.167], [8.239, 3.109, 22.812], [1.603, 8.356, 20.883], [5.521, 10.107, 23.003], [1.106, 1.166, 14.951], [3.735, 2.694, 15.615], [4.518, 4.929, 17.22], [1.163, 1.703, 12.324], [5.502, 4.535, 14.68], [10.136, 8.85, 17.324], [2.661, 5.293, 14.608], [2.57, 4.46, 12.002], [4.009, 4.433, 15.581], [8.089, 0.149, 16.61], [6.56, 3.181, 19.052], [3.003, 0.252, 16.767], [0.226, 2.575, 15.728], [9.212, 10.388, 19.065], [4.064, 10.19, 19.263], [1.337, 3.128, 19.243], [1.139, 5.217, 13.292], [8.939, 6.385, 16.464], [9.294, 6.48, 19.077], [5.687, 10.098, 15.164], [6.319, 9.594, 16.732], [1.021, 3.766, 16.725], [6.634, 2.086, 15.109], [4.029, 6.609, 19.255]]}, "structure_after_r2SCAN": {"cell_angstrom": [10.5, 10.5, 30.0], "elements": "O O O Si O O Si Si O O O O O O Si O O Si Si O O O Si O O Si Si Si Si O O O Si Si O O O O O O O O O Si O Si O O O O O O Si Si Si O Si O Si O Si O O Si O Si Si O O O O O O O Hf O O O Hf O O O Hf O O O O Hf Hf Hf O Hf Hf Hf O Hf Hf O Hf O Hf Hf O O O Hf Hf O O O O O Hf O O O Hf O O O Hf Hf O Hf O Hf Hf O O O O O O O O O Hf O O O O O O O O O O Ba O O O O W O O Ba W O O O W Ba O O W O Ba O", "tags": "001010111011001110000110000011110101011110001100110011000111111100001100212122211211121222112121112111212212211112122212222121111112221122221212111111111111111111111111", "positions_angstrom": [[1.993, 1.491, 8.771], [4.124, 2.274, 7.374], [1.986, 9.305, 12.18], [9.264, 4.665, 5.849], [8.817, 9.07, 10.044], [5.684, 2.677, 5.342], [4.792, 10.177, 9.38], [3.886, 3.961, 11.169], [8.074, 1.06, 10.049], [8.797, 4.752, 7.404], [9.152, 2.311, 12.216], [0.247, 5.789, 9.534], [2.145, 7.383, 7.834], [10.11, 0.345, 8.526], [5.934, 8.066, 11.063], [9.978, 8.228, 12.202], [3.47, 3.562, 9.627], [0.971, 0.713, 7.763], [4.201, 2.12, 5.768], [4.209, 0.537, 5.406], [8.827, 8.846, 5.859], [4.134, 2.573, 11.988], [8.664, 10.388, 9.113], [0.707, 1.694, 6.48], [6.186, 9.282, 5.838], [2.077, 8.446, 6.601], [9.853, 7.606, 6.169], [4.667, 9.713, 6.227], [5.055, 1.34, 11.587], [4.531, 8.079, 11.905], [8.104, 5.588, 10.811], [6.002, 9.374, 10.102], [0.854, 7.152, 8.798], [6.536, 5.382, 10.338], [7.365, 2.613, 7.473], [5.356, 4.687, 11.221], [4.688, 10.034, 7.815], [3.436, 9.589, 10.056], [0.803, 3.555, 13.91], [1.011, 8.204, 10.02], [4.256, 0.125, 12.314], [10.065, 7.369, 7.795], [2.804, 2.816, 5.195], [7.881, 3.848, 8.391], [5.0, 1.181, 9.957], [8.119, 1.283, 11.681], [1.689, 9.894, 7.206], [1.978, 3.761, 7.472], [10.421, 4.71, 11.783], [7.263, 8.052, 11.982], [3.549, 8.567, 5.926], [7.71, 10.076, 7.862], [3.529, 9.336, 11.668], [9.606, 4.948, 10.42], [2.926, 2.761, 8.341], [8.186, 3.61, 5.176], [1.425, 3.113, 6.087], [8.476, 10.327, 12.343], [9.363, 10.271, 17.081], [9.036, 3.646, 9.563], [8.614, 8.89, 11.653], [5.954, 6.844, 10.032], [6.548, 1.562, 12.135], [0.984, 8.097, 11.641], [9.304, 6.249, 5.433], [7.235, 2.443, 5.851], [7.643, 9.903, 6.252], [7.726, 0.898, 5.56], [6.566, 4.551, 8.953], [1.671, 6.786, 12.182], [0.268, 4.088, 5.516], [0.856, 7.983, 5.618], [8.14, 4.836, 24.412], [9.252, 8.377, 20.618], [1.596, 3.083, 24.036], [9.008, 3.099, 15.341], [8.138, 1.337, 24.408], [0.124, 10.084, 22.65], [9.511, 8.334, 22.937], [5.434, 0.923, 17.016], [4.787, 8.617, 16.989], [0.122, 3.086, 22.649], [5.181, 8.239, 19.091], [9.234, 1.327, 20.795], [9.242, 4.864, 20.803], [2.847, 10.091, 22.453], [3.972, 8.341, 20.792], [1.597, 10.084, 24.038], [1.597, 6.583, 24.032], [6.847, 6.584, 24.04], [6.44, 6.552, 18.702], [2.671, 3.06, 20.374], [4.263, 8.336, 22.934], [2.617, 10.103, 20.368], [2.891, 8.336, 24.404], [7.79, 9.996, 20.288], [7.804, 6.56, 20.28], [6.673, 8.302, 20.602], [6.843, 3.083, 24.036], [1.214, 10.132, 18.786], [7.815, 3.084, 20.272], [0.071, 4.799, 19.278], [0.448, 1.335, 24.464], [6.657, 9.645, 18.48], [2.891, 4.833, 24.402], [9.51, 1.334, 22.937], [0.067, 1.434, 19.257], [5.7, 8.338, 24.464], [5.373, 3.083, 22.646], [0.042, 6.13, 14.193], [9.249, 3.15, 18.867], [1.166, 6.544, 18.752], [5.237, 1.448, 18.948], [2.849, 6.586, 22.448], [3.949, 3.026, 18.798], [5.375, 6.586, 22.65], [4.258, 1.333, 22.936], [0.45, 4.837, 24.462], [7.228, 8.129, 15.914], [8.098, 10.084, 22.453], [6.846, 10.084, 24.036], [9.509, 4.835, 22.937], [8.141, 8.334, 24.41], [5.211, 4.844, 19.046], [0.45, 8.332, 24.463], [2.586, 6.592, 20.352], [0.081, 8.266, 19.037], [10.342, 1.146, 16.972], [4.014, 4.793, 20.75], [1.485, 1.325, 20.683], [6.712, 4.835, 20.533], [8.097, 6.584, 22.454], [0.125, 6.584, 22.642], [5.698, 4.834, 24.461], [6.739, 1.238, 20.322], [1.48, 4.856, 20.681], [4.262, 4.834, 22.932], [5.697, 1.334, 24.463], [2.844, 3.08, 22.449], [2.889, 1.336, 24.412], [4.014, 1.373, 20.793], [8.095, 3.088, 22.452], [1.468, 8.332, 20.525], [5.377, 10.085, 22.644], [1.006, 1.149, 14.65], [3.717, 2.725, 15.329], [4.584, 4.927, 16.915], [1.11, 1.773, 12.13], [5.483, 4.557, 14.349], [10.065, 8.813, 16.96], [2.641, 5.415, 14.477], [2.605, 4.483, 11.929], [4.024, 4.449, 15.302], [8.032, 0.123, 16.266], [6.463, 3.172, 18.68], [2.931, 0.089, 16.43], [0.177, 2.534, 15.532], [9.143, 10.324, 18.727], [4.002, 10.147, 18.916], [1.22, 3.089, 18.929], [1.159, 5.235, 13.214], [8.755, 6.285, 16.189], [9.203, 6.481, 18.748], [5.646, 10.128, 14.841], [6.258, 9.538, 16.393], [1.038, 3.682, 16.51], [6.62, 2.112, 15.004], [3.93, 6.582, 18.896]]}, "run_times": ["melt and quench of 2 cells with the learned potential PET-MAD, 64 runs (168 atoms): 2,217 to 6,016 s each on 4 vCPUs (AMD EPYC, Intel Xeon).", "r²SCAN relaxation, 128 runs (168 atoms): 144 to 1,282 s each on 16 vCPUs (AMD EPYC, Intel Xeon).", "HSE06 single point, 4 runs (168 atoms): 447 to 1,241 s each on 16 vCPUs (AMD EPYC, Intel Xeon)."]}